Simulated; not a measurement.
{"material": "amorphous Ge₂₃Se₃₉Te₃₈", "family": "infrared chalcogenide glasses", "design": {"base": "Se", "second": "Ge", "second_percent": 23, "third": "Te", "third_percent": 38, "fourth": null, "fourth_percent": 0}, "nominal_atomic_percent": {"Ge": 23.0, "Se": 39.0, "Te": 38.0}, "method": "One cell of this glass, which learned potentials quenched from the melt and DFT then relaxed. One cell's values scatter about the glass's. The melts were cooled under a load, which was chosen to bring six trial glasses near their measured densities. So fast a quench leaves more disorder than a real glass has, and the composition may really crystallise or unmix. VASP then calculated the cells in r²SCAN+rVV10 at one k-point, without spin. A cell counts as relaxed if no force is over 0.15 eV/Å. A learned potential proposes how the ions follow a strain or a field, and directions in which it slides are pinned. That can leave one cell's modulus a fifth too high. The moduli are Voigt's averages, an upper bound. Neighbours are counted within 0.4 Å of the sum of their covalent radii but not across four-membered rings, and their means are over the atoms. The mean bond length averages each kind of bond's median. The formation energy is from the elements' crystals and molecules, whose runs had their own cutoff and k-meshes, with no correction. The electrons' responses are plain r²SCAN's. The spectrum is of independent electrons on a finer mesh, with the empty bands raised by HSE06's shift. Tauc's line is fitted where α is 100,000 to 400,000 per cm. The index is at 1550 nm, from that spectrum alone. The index leaves out the defects' absorption, below the Tauc gap or under 0.25 eV in r²SCAN. A nearly gapless cell's index can be a fifth from the others'.", "check_against_measurements": {"summary": "Against measurements on chalcogenide films and glasses, this method's mean error, and its root-mean-square error in a change, were: density 3% low and 4% (32 cases, and 1 with no value); Young's modulus 14% low and 20% (32 cases); index 7% high and 11% (18 cases); dielectric constant κ 4% high and 24% (8 cases, and 2 with no value); Tauc gap 22% low and 29% (27 cases). Over amorphous materials of all sorts, they were 1% high and 2% for 50 bond lengths, and 1% high and 13% for 53 coordination numbers. Between like materials the Tauc gap did no better than predicting no change. There were too few cases to judge dielectric constant κ. No formation energy or thermal conductivity was compared.", "properties": {"density": {"bar": "met", "least_change_taken_as_resolved": "10%"}, "Young's modulus": {"bar": "missed, with an error in a change of 20%, against a bar of 13% and 44% for predicting no change", "least_change_taken_as_resolved": "22%"}, "refractive index": {"bar": "missed, with an error in a change of 11%, against a bar of 3.5% and 22% for predicting no change", "least_change_taken_as_resolved": "13%"}, "mean bond length": {"bar": "missed, with an error in a change of 2.7% among films, against a bar of 2% and 22% for predicting no change", "least_change_taken_as_resolved": "4%"}, "mean coordination number": {"bar": "missed, with an error in a change of 13% (15% among films), against a bar of 10% and 69% for predicting no change", "least_change_taken_as_resolved": "17%"}}, "failed": {"Tauc gap, between like materials": "an error in a change of 29%, against a bar of 9% and 24% for predicting no change"}}, "atoms_in_the_cell": {"Ge": 23, "Se": 39, "Te": 38}, "density_g_per_cm3": 4.931, "youngs_modulus_gpa": 17.98, "mean_coordination": 2.58, "mean_bond_length_angstrom": 2.54, "formation_energy_ev_per_atom": -0.056, "bulk_modulus_gpa": 15.349, "shear_modulus_gpa": 6.89, "failures": [], "structure_from_the_learned_potential": {"cubic_cell_side_angstrom": 14.808, "positions_angstrom": {"Ge": [[10.036, 6.883, 10.835], [1.367, 7.667, 6.431], [11.187, 11.548, 3.28], [3.834, 12.366, 10.098], [3.82, 11.544, 13.643], [2.959, 1.97, 4.042], [7.084, 2.858, 10.542], [13.594, 9.372, 8.269], [4.569, 8.935, 11.336], [8.18, 6.784, 3.647], [4.033, 10.65, 2.244], [8.638, 6.397, 7.31], [6.539, 1.962, 4.561], [12.398, 12.606, 6.414], [0.973, 2.939, 13.183], [5.305, 1.497, 1.273], [14.625, 3.31, 3.941], [7.756, 4.061, 7.725], [5.529, 8.296, 4.07], [10.429, 14.06, 1.591], [7.519, 1.435, 13.339], [13.594, 9.499, 4.693], [7.512, 7.556, 13.304]], "Se": [[1.144, 1.506, 0.238], [10.395, 11.686, 5.491], [9.183, 3.266, 9.463], [4.906, 12.985, 12.112], [9.868, 6.379, 5.256], [6.297, 3.219, 2.535], [7.829, 6.041, 11.434], [4.154, 2.623, 14.332], [13.197, 8.011, 10.074], [5.654, 3.448, 8.706], [9.688, 8.216, 13.967], [4.545, 10.218, 9.314], [14.284, 11.762, 5.174], [11.531, 5.643, 12.216], [9.467, 0.934, 2.972], [12.185, 9.446, 2.769], [5.493, 11.159, 0.452], [12.385, 8.475, 6.427], [2.741, 9.639, 12.696], [6.993, 0.503, 11.15], [4.554, 2.164, 5.829], [5.03, 11.697, 4.092], [6.098, 6.039, 4.557], [10.659, 6.469, 8.573], [0.241, 5.662, 7.224], [3.754, 0.266, 2.55], [7.33, 8.284, 7.863], [1.728, 11.192, 1.798], [1.117, 9.542, 7.889], [6.435, 6.589, 0.313], [6.751, 14.74, 0.191], [6.656, 9.53, 12.265], [3.602, 7.104, 6.644], [7.681, 9.1, 3.453], [9.25, 11.992, 1.953], [1.608, 5.157, 13.629], [8.391, 2.848, 5.774], [3.933, 8.281, 2.319], [0.747, 8.278, 4.178]], "Te": [[12.449, 11.669, 8.872], [4.522, 6.455, 10.55], [1.223, 12.422, 10.209], [0.219, 8.189, 0.691], [13.724, 0.23, 14.37], [6.183, 3.728, 13.112], [12.627, 2.118, 8.04], [13.268, 2.598, 12.624], [11.373, 11.346, 14.215], [9.944, 14.682, 10.43], [0.88, 14.197, 8.111], [4.335, 9.657, 5.877], [2.668, 2.126, 11.349], [9.349, 9.84, 8.37], [13.349, 5.023, 5.464], [12.206, 0.381, 5.786], [12.699, 0.171, 9.941], [2.902, 13.164, 6.511], [9.919, 2.288, 13.588], [10.664, 14.219, 13.762], [2.092, 4.205, 3.007], [7.44, 11.957, 8.469], [1.76, 6.245, 10.147], [13.955, 8.584, 12.827], [11.762, 5.553, 2.384], [12.782, 13.501, 2.587], [13.824, 11.304, 12.967], [9.055, 14.082, 7.863], [0.688, 1.031, 4.937], [12.609, 2.896, 2.288], [2.05, 12.979, 0.029], [10.086, 9.379, 11.651], [13.297, 4.669, 10.588], [14.37, 5.58, 0.429], [8.952, 5.768, 1.339], [4.756, 14.09, 8.338], [1.623, 3.587, 9.304], [7.471, 14.395, 3.916]]}}, "structure_relaxed_by_dft": {"cubic_cell_side_angstrom": 14.786, "positions_angstrom": {"Ge": [[9.966, 6.603, 10.67], [1.134, 7.554, 6.508], [11.117, 11.495, 3.229], [3.722, 12.35, 10.229], [3.855, 11.435, 13.813], [2.97, 1.815, 3.959], [6.742, 2.779, 10.524], [13.265, 9.576, 8.168], [4.884, 8.963, 11.424], [8.086, 6.732, 3.643], [4.112, 10.736, 2.472], [8.557, 6.302, 7.226], [6.471, 1.918, 4.552], [12.32, 12.759, 6.304], [1.115, 3.026, 13.153], [5.316, 1.348, 1.228], [14.644, 3.198, 3.766], [7.525, 4.075, 7.74], [5.45, 8.235, 4.19], [10.441, 14.107, 1.567], [7.587, 1.434, 13.303], [13.455, 9.461, 4.697], [7.911, 7.879, 13.276]], "Se": [[1.326, 1.391, 0.076], [10.294, 11.845, 5.412], [8.858, 3.398, 9.628], [4.818, 12.938, 12.257], [9.805, 6.208, 5.183], [6.105, 3.175, 2.518], [7.824, 6.124, 11.577], [4.137, 2.227, 14.115], [12.696, 8.496, 10.246], [5.38, 3.446, 8.693], [10.15, 8.427, 13.698], [4.319, 10.166, 9.454], [14.201, 11.697, 5.234], [11.536, 5.617, 12.117], [9.484, 0.991, 2.986], [12.066, 9.36, 2.761], [5.511, 11.462, 0.711], [12.184, 8.434, 6.402], [3.225, 9.259, 13.099], [6.813, 0.483, 11.161], [4.484, 1.965, 5.824], [5.189, 11.612, 4.373], [6.012, 5.95, 4.585], [10.613, 6.104, 8.447], [14.742, 5.568, 7.159], [3.817, 0.072, 2.522], [7.333, 8.195, 7.94], [1.765, 11.279, 2.14], [0.82, 9.37, 8.086], [6.618, 7.127, 0.272], [6.975, 14.709, 0.223], [7.033, 9.781, 12.113], [3.389, 7.015, 6.724], [7.626, 9.067, 3.654], [9.247, 12.002, 1.834], [1.736, 5.178, 13.823], [8.27, 2.788, 5.854], [3.946, 8.358, 2.359], [0.67, 8.284, 4.257]], "Te": [[12.278, 11.891, 8.783], [4.805, 6.49, 10.588], [1.137, 12.642, 10.25], [0.433, 8.142, 0.833], [13.868, 0.136, 14.098], [6.13, 3.674, 13.124], [12.711, 2.34, 7.918], [13.41, 2.686, 12.494], [11.691, 11.447, 14.368], [9.888, 0.029, 10.263], [0.98, 14.335, 8.009], [4.203, 9.508, 6.021], [2.661, 2.181, 11.196], [9.331, 9.835, 8.076], [13.201, 4.947, 5.172], [12.092, 0.538, 5.67], [12.601, 0.343, 9.797], [2.903, 12.999, 6.555], [9.972, 2.317, 13.369], [10.803, 14.271, 13.706], [2.171, 4.05, 2.889], [7.252, 11.951, 8.339], [1.984, 6.399, 10.3], [14.082, 8.416, 13.075], [11.616, 5.136, 2.295], [12.777, 13.405, 2.593], [13.989, 11.143, 12.928], [8.884, 14.09, 7.768], [0.678, 0.92, 4.838], [12.771, 2.635, 1.941], [1.891, 12.769, 0.097], [10.253, 9.31, 10.917], [13.478, 4.821, 10.554], [14.435, 5.516, 0.657], [8.775, 5.82, 1.284], [4.804, 13.922, 8.372], [1.657, 3.883, 9.259], [7.474, 14.375, 3.879]]}}, "run_times": ["melt and quench on a learned NEP in LAMMPS, and an anneal on PET-MAD-S 1.6, 6 runs (100 atoms): 783 to 805 s each on 4 vCPUs (AMD EPYC).", "r²SCAN+rVV10 relaxation in VASP, 6 runs (100 atoms): 678 to 1,995 s each on 16 vCPUs (AMD EPYC).", "r²SCAN response to a field in VASP, 3 runs (100 atoms): 1,153 to 3,544 s each on 16 vCPUs (AMD EPYC, Intel Xeon).", "r²SCAN+rVV10 force constants in VASP, 3 runs (100 atoms): 870 to 1,087 s each on 16 vCPUs (AMD EPYC).", "r²SCAN+rVV10 elastic constants in VASP, 6 runs (100 atoms): 906 to 1,748 s each on 16 vCPUs (AMD EPYC, Intel Xeon).", "HSE06 levels in VASP, 4 runs (100 atoms): 170 to 290 s each on 16 vCPUs (Intel Xeon).", "r²SCAN optical spectrum in VASP, 4 runs (100 atoms): 424 to 1,065 s each on 16 vCPUs (AMD EPYC, Intel Xeon).", "r²SCAN response to a field in VASP, with no result: 8,743 s on 16 vCPUs (Intel Xeon)."]}